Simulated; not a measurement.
{"formula": "HfZrFe", "space_group": "C2/m", "property": "magnetocrystalline anisotropy and orbital moments", "method": {"name": "r²SCAN with spin–orbit coupling, in the projected form, by second variation, summed by tetrahedra", "program": "dft", "known_error": "On 20 ferromagnetic metals in our tests, given their measured structures and orders, it had the measured easy direction for 16 and the anisotropy constant within a factor of two for 10, but another order can reverse its sign. r²SCAN has no unique form for spins that can tilt. On 60 random magnets with small cells, in the DFT code but with smearing, older PAW data and coarser k-meshes, the spin–orbit part in its multicollinear form, which we trust less, differed from the projected form's by a median of 21%, and had the other sign for 6. In the projected form, second variation came within 10% of self-consistent runs for 56 of the 58 of those that had both."}, "notes": ["The anisotropy is for 0 K, and includes the dipolar energy. We haven't tested the orbital moments against measurements.", "The remaining notes are on the crystal's structure and ground state.", "r²SCAN puts the magnetic metals Cr, Fe and Co too low in energy beside many of their compounds, so one that has been made can seem unstable, most of all where that element is among its competing phases.", "r²SCAN can give a metal moments that are too large, or that the real one lacks, and can choose the wrong order."], "caution": "Some of these results are doubtful; see the notes after them.", "structure": {"cell": {"a": 10.973, "b": 3.299, "c": 7.469, "beta": 123.65}, "sites": [["Hf", "4i", 0.0886, 0, 0.3794], ["Zr", "4i", 0.3405, 0, 0.9288], ["Fe", "4i", 0.3647, 0, 0.3185]], "relaxed_in": "r²SCAN", "starting_structure": "a calculated one from the Alexandria database"}, "values": {"anisotropy_constant_MJ_per_m3": 0.093, "anisotropy_energy_meV_per_magnetic_atom": 0.033, "easy_axis": "[−0.43 0 1]", "hard_axis": "[0.77 0 1]", "direction_is_clear_of_the_k_point_error": false, "orbital_moments_μB": {"spins along [−0.43 0 1]": {"Hf": -0.018, "Zr": -0.009, "Fe": 0.044}, "spins along b": {"Hf": -0.009, "Zr": -0.01, "Fe": 0.03}}}, "ground_state": {"method": "r²SCAN", "program": "dft", "energy_above_hull_meV_per_atom": 161, "magnetic_order": "antiferromagnetic"}, "notes_on_the_results": {"notes": ["In the calculated order, spins are parallel out to 4.26 Å, and opposed in all of the Fe–Fe pairs at 4.29 Å and in all at 4.90 Å. The real crystal's pattern can be another.", "Spin–orbit coupling is added to the collinear state by second variation. In r²SCAN the spin moments within atomic spheres are Hf ±0.12, Zr ±0.18, Fe ±1.61 μB.", "The easiest direction comes out as [−0.43 0 1]. Spins along b cost 0.033 meV per magnetic atom more, and along [0.77 0 1], the hardest, 0.413. The barrier between the first two is K = 0.093 MJ/m³, to within about 0.049 from the k-points and how they are summed. K is too near its error, so which direction is easier isn't settled.", "In meV per magnetic atom, the energy along b less that along [−0.43 0 1] is made of +0.0364 from spin–orbit coupling in second variation with smearing, +0.0024 from removing the smearing and −0.0060 from the dipolar fields between the atoms (without a sample's shape). Half the change in each element's spin–orbit energy is Hf −0.2003, Zr +0.0410, Fe +0.2093. That splits what two elements cause together equally between them, and would add up to the first part if second order were exact.", "Orbital moments are means over a site's atoms, projected on orthogonalised (Löwdin) atomic orbitals, in second variation, and positive where parallel to the atom's spin.", "The elements' parts nearly cancel, so second variation may be far off a self-consistent result.", "The dipolar part is summed over the spin density of the run without spin–orbit coupling. It leaves out each atom's field on itself, taking an atom to be all the points that lie nearest to it. With touching spheres as the atoms, it would be −0.0052 meV per magnetic atom, in place of −0.0060.", "In its projected form, r²SCAN sees the spin density only along the direction that is being tested, so a tilt of the spins away from that direction has no exchange field.", "The finest k-mesh has 1,440 points. The directions' energies are summed on it by tetrahedra, which have no smearing but converge more slowly with the k-mesh. The density, the spin and orbital moments and the elements' shares have a Gaussian smearing of 0.1 eV. The PAW data and the cutoff, of 561 eV, are the defaults of the DFT code."]}, "run_times": {"this_property": ["r²SCAN single point (12 atoms, 180 k-points, spin-polarised): 33 s on 8 vCPUs (Intel Xeon).", "NumPy and SciPy, dipolar sum over the spin density: 5 s on 8 vCPUs (Intel Xeon).", "r²SCAN single point with force-theorem magnetic anisotropy, continued from the converged state (12 atoms, 180 k-points, 1,440-point k-mesh for the non-self-consistent bands, spin-polarised): 8.5 min on 8 vCPUs (Intel Xeon).", "Together these used 73 vCPU-minutes."]}}